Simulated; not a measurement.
{"what": "Decomposition of CH3C(O)CHCO in the gas", "formula": "C4H4O2", "about": "The first step by which one uncharged molecule falls into two, in the gas, which competes with atomic layer deposition. Routes of several steps, chains of radicals, reactions between molecules and those on surfaces weren't searched, and any of them can be far faster. The molecule is a precursor, a co-reactant or a possible by-product of a cycle that deposits a conductor, and may never have been made. Formulas show which atoms are joined, and no multiple bonds.", "method": {"program": "The DFT code, in Gaussian basis sets, with all electrons and scalar relativity (X2C), but for the values that are marked as in plane waves.", "search": "The learned potential OrbMol-v2 searched each species' shapes, conformers and spins. It also ranked the breaking of every bond outside a ring, and the usual eliminations, in which an atom or group moves through a ring of up to six to another that then leaves. It sought the saddles of up to six with low products. DFT followed the loss of each ligand from a metal, and what the potential found likeliest of the rest. Retro-ene steps, those that break two bonds of a ring, and most within one alkyl group weren't searched.", "structures": "The lowest few forms of each low spin, and the saddles, were relaxed in PBE0-D3(BJ), which also gave the harmonic vibrations. That used x2c-TZVPPall on C and H, and the energies' basis on other atoms.", "energies": "Single points on those structures, each with a search for lower electronic states, in x2c-TZVPPall (quadruple zeta from K on) with added diffuse functions, and with no counterpoise correction. Open shells are unrestricted, and so is a singlet where that lowers it. Each species has the spin that is lowest in ωB97M-V, which is the main method, and a saddle has the molecule's. ωB97M(2) is a double hybrid, which can fail badly for a partly filled d shell.", "CCSD(T)": "On restricted Hartree–Fock orbitals, in x2c-TZVPPall, plus MP2's change on going to x2c-QZVPPall with added diffuse functions. Hf to Hg instead have cc-pwCVTZ-PP and cc-pwCVQZ-PP, with core potentials. The valence is correlated, with any shells just under it. It isn't extrapolated to a complete basis.", "plane_waves": "Four functionals that are used on metals' surfaces are shown for comparison, and enter no rate. They are PAW single points on the same structures and spins, with 10 Å or more between periodic images, and cutoffs centred on 510 or 570 eV. RPBE has no dispersion, and optB88-vdW is close kin to rev-vdW-DF2, so their agreement shows little.", "thermal_terms": "An ideal gas of rigid rotors with unscaled harmonic vibrations, in one conformer. The entropy of modes under about 100 cm⁻¹ is damped by Grimme's formula. All the methods share these terms, and the spin–orbit shift.", "charges_and_bond_orders": "Intrinsic charges come from the DFT code's own form of intrinsic atomic orbitals, and bond orders are Wiberg–Mayer indices in similar orbitals.", "rates": "A channel with a saddle has transition-state theory's rate, with no tunnelling. One without is a rough ceiling, as no path was calculated: the equilibrium constant, times the rate at which its products would rejoin at every collision of hard spheres 5 Å across. That ceiling and kT/h cap every channel. A barrier to rejoining, a change of spin or the need to line up can make the real rate lower by powers of ten. Each is then slowed to 100 Pa of N2 by Lindemann and Hinshelwood's formula, with strong collisions and harmonic states. They're forward rates alone, and an error of 10 kJ/mol changes one 8-fold at 300 °C. The shared entropies' error can be tenfold too, and isn't in the spread."}, "check_against_measurements": "On 36 measured main-group bond enthalpies (nearly all to H, halogens or alkyls, and none of them to Ga or In), ωB97M-V is off by a mean of 10 kJ/mol (3.1%), and passes the marks that were set beforehand. Those had too few cases like this molecule's fastest channel to check it. Against 5 measured rates of silanes' and aluminium alkyls' eliminations at high pressure, the rates were off by a mean factor of 18.1 in ωB97M-V, 19.8 in PBE0-D3(BJ) and 86.0 in r²SCAN-D4. As free-energy barriers, in ωB97M-V, 8 differences between them of over 0.2 eV (0.68 on average) were 29% off, and 100% had the right sign. So ωB97M-V missed our pass mark (tenfold, with differences under 50% off and 85% right in sign). No transition metal's rate was checked, nor the slowing at low pressure.", "searched": {"starts_of_the_molecule": 24, "channels_ranked_by_the_learned_potential": 7, "saddles_sought": 0, "saddles_that_it_found": 0}, "doubts": ["A molecule with a ring or a multiple bond often falls apart fastest by a shift of hydrogen, a retro-ene step or its ring's opening, which the total lacks.", "Some of these results are doubtful; see the notes after them."], "channels": [{"reaction": "CH3C(O)CHCO → CH3C(CH)O + CO", "how": "a covalent bond breaks", "products_less_the_molecule": {"enthalpy_at_298_K_kJ_per_mol": {"ωB97M-V": 319.1, "PBE0-D3(BJ)": 341.2, "r²SCAN-D4": 333.4, "ωB97M(2)": 317.2, "CCSD(T)": 306.9}, "agreement": "They agree on its sign, and span 34 kJ/mol, or 11% of ωB97M-V's.", "the_same_in_plane_waves": {"rev-vdW-DF2": 346.1, "r²SCAN+rVV10": 334.0, "optB88-vdW": 336.8, "RPBE": 317.5}, "PBE0-D3(BJ)_entropy_at_298_K_and_1_bar_J_per_mol_K": 163}, "spin": "Reaching the products' lowest spins needs a change of spin, whose crossing wasn't calculated.", "ceiling_on_the_forward_rate_at_300_°C": {"log10_per_s_in_100_Pa_of_N2": {"ωB97M-V": -10.6, "PBE0-D3(BJ)": -12.6, "r²SCAN-D4": -11.9, "ωB97M(2)": -10.4, "CCSD(T)": -9.5}, "in_ωB97M-V": {"at_high_pressure": {"log10_per_s": -10.6, "Arrhenius_energy_kJ_per_mol": 318, "log10_of_the_prefactor_per_s": 18.4}, "log10_of_the_share_of_10_Pa_of_this_reactant_that_this_step_alone_would_split_at_equilibrium": -8.2}}}, {"reaction": "CH3C(O)CHCO → OCCHCO + CH3", "how": "a covalent bond breaks", "products_less_the_molecule": {"enthalpy_at_298_K_kJ_per_mol": {"ωB97M-V": 355.9, "PBE0-D3(BJ)": 344.0, "r²SCAN-D4": 316.8, "ωB97M(2)": 358.0, "CCSD(T)": 351.8}, "agreement": "They agree on its sign, and span 41 kJ/mol, or 12% of ωB97M-V's.", "the_same_in_plane_waves": {"rev-vdW-DF2": 331.2, "r²SCAN+rVV10": 318.3, "optB88-vdW": 324.2, "RPBE": 297.9}, "PBE0-D3(BJ)_entropy_at_298_K_and_1_bar_J_per_mol_K": 164}, "ceiling_on_the_forward_rate_at_300_°C": {"log10_per_s_in_100_Pa_of_N2": {"ωB97M-V": -13.6, "PBE0-D3(BJ)": -12.5, "r²SCAN-D4": -10.1, "ωB97M(2)": -13.8, "CCSD(T)": -13.3}, "in_ωB97M-V": {"at_high_pressure": {"log10_per_s": -13.6, "Arrhenius_energy_kJ_per_mol": 358, "log10_of_the_prefactor_per_s": 19.0}, "log10_of_the_share_of_10_Pa_of_this_reactant_that_this_step_alone_would_split_at_equilibrium": -9.8}}}], "these_channels_together": {"conditions": "10 Pa of the vapour in 100 Pa of N2. In ωB97M-V at 300 °C the fastest is CH3C(O)CHCO → CH3C(CH)O + CO, which has only a ceiling. It's for single molecules, with no oligomer counted.", "fastest_of_them_at_300_°C": {"ωB97M-V": "CH3C(O)CHCO → CH3C(CH)O + CO", "PBE0-D3(BJ)": "CH3C(O)CHCO → OCCHCO + CH3", "r²SCAN-D4": "CH3C(O)CHCO → OCCHCO + CH3", "ωB97M(2)": "CH3C(O)CHCO → CH3C(CH)O + CO", "CCSD(T)": "CH3C(O)CHCO → CH3C(CH)O + CO"}, "log10_of_the_ceiling_on_the_forward_rate_per_s": {"100 °C": {"ωB97M-V": -26.1, "PBE0-D3(BJ)": -29.0, "r²SCAN-D4": -25.6, "ωB97M(2)": -25.9, "CCSD(T)": -24.4}, "200 °C": {"ωB97M-V": -16.7, "PBE0-D3(BJ)": -18.9, "r²SCAN-D4": -16.2, "ωB97M(2)": -16.5, "CCSD(T)": -15.3}, "300 °C": {"ωB97M-V": -10.6, "PBE0-D3(BJ)": -12.3, "r²SCAN-D4": -10.1, "ωB97M(2)": -10.4, "CCSD(T)": -9.5}, "400 °C": {"ωB97M-V": -6.3, "PBE0-D3(BJ)": -7.6, "r²SCAN-D4": -5.8, "ωB97M(2)": -6.2, "CCSD(T)": -5.4}}, "spread_across_methods_in_powers_of_ten": {"100 °C": 4.6, "200 °C": 3.5, "300 °C": 2.8, "400 °C": 2.2}, "°C_at_which_the_ceiling_on_the_forward_rate_reaches_0.01_per_s": {"ωB97M-V": 550, "PBE0-D3(BJ)": 590, "r²SCAN-D4": 535, "ωB97M(2)": 545, "CCSD(T)": 520}, "°C_at_which_CH3C(O)CHCO → CH3C(CH)O + CO_alone_would_split_1%_of_10_Pa_of_its_reactant_at_equilibrium": {"ωB97M-V": 730, "PBE0-D3(BJ)": 795, "r²SCAN-D4": 770, "ωB97M(2)": 720, "CCSD(T)": 690}}, "species": [{"species": "CH3C(O)CHCO", "spin_in_ωB97M-V": "singlet", "in_PBE0-D3(BJ)": {"bond_lengths_Å": {"C–H": [1.08, 1.09], "C–C": [1.32, 1.47, 1.51], "C–O": [1.15, 1.21]}, "dipole_moment_D": 2.18, "highest_filled_level_eV": -7.61, "orbital_gap_eV": 5.96, "zero_point_energy_kJ_per_mol": 186.1, "entropy_at_298_K_J_per_mol_K": 332, "atoms_Å": "C 0.000 0.000 0.000; H -0.542 -0.841 -0.424; H 0.526 0.530 -0.798; H 0.750 -0.366 0.705; C -0.971 0.925 0.684; O -2.165 0.742 0.661; C -0.413 2.088 1.390; H -1.083 2.780 1.883; C 0.881 2.327 1.450; O 2.015 2.519 1.491"}}, {"species": "CH3C(CH)O", "spin_in_ωB97M-V": "triplet", "other_low_spins'_electronic_energies_over_it_kJ_per_mol": {"singlet": {"ωB97M-V": 5.4, "PBE0-D3(BJ)": 22.3, "r²SCAN-D4": 24.1, "ωB97M(2)": 2.9}}, "in_PBE0-D3(BJ)": {"bond_lengths_Å": {"C–H": [1.08, 1.09], "C–C": [1.43, 1.5], "C–O": [1.23]}, "atoms_Å": "C 0.000 0.000 0.000; H 0.540 0.197 -0.918; C 0.499 -0.071 1.335; C -0.441 -0.359 2.464; H 0.103 -0.375 3.406; H -0.933 -1.321 2.305; H -1.225 0.400 2.501; O 1.702 0.111 1.495"}}, {"species": "CO", "spin_in_ωB97M-V": "singlet", "in_PBE0-D3(BJ)": {"bond_lengths_Å": {"C–O": [1.12]}, "atoms_Å": "C 0.000 0.000 0.000; O -1.112 0.001 -0.160"}}, {"species": "CH3", "spin_in_ωB97M-V": "doublet", "in_PBE0-D3(BJ)": {"bond_lengths_Å": {"C–H": [1.08]}, "atoms_Å": "C 0.000 0.000 0.000; H 0.208 0.568 0.894; H -0.318 -1.029 0.076; H 0.110 0.460 -0.970"}}, {"species": "OCCHCO", "spin_in_ωB97M-V": "doublet", "in_PBE0-D3(BJ)": {"bond_lengths_Å": {"C–O": [1.15, 1.18], "C–C": [1.33, 1.44], "C–H": [1.08]}, "atoms_Å": "O 0.000 0.000 0.000; C 0.192 -0.253 -1.104; C 0.198 -0.488 -2.413; H 1.057 -0.839 -2.957; C -1.060 -0.232 -3.059; O -2.132 0.140 -2.751"}}], "relaxed_again_in_plane_waves": {"method": "From the same search, relaxed in rev-vdW-DF2 with the spin held, and with vibrations by finite differences. Its entropy is harmonic, at 1 bar, with softer modes raised to 50 cm⁻¹.", "species": [{"species": "CH3C(O)CHCO", "in_rev-vdW-DF2": {"spin": "singlet", "entropy_at_298_K_J_per_mol_K": 339, "wavenumbers_cm⁻¹_(imaginary_as_negative)": "8 114 140 374 485 486 544 600 633 793 972 1002 1074 1198 1318 1338 1416 1429 1682 2143 2948 3008 3066 3120"}}]}, "notes_on_the_results": {"doubts": ["The fastest channel, CH3C(O)CHCO → CH3C(CH)O + CO, needs a change of spin, so its real rate may be lower by many powers of ten.", "In ωB97M-V the singlet of CH3C(CH)O is only 5 kJ/mol higher, which is too little to be sure of its spin."]}, "run_times": ["search over shapes, conformers and spins, with the learned potential OrbMol-v2, 5 runs (2 to 10 atoms): 9 to 32 s each on 4 vCPUs (AMD EPYC, Intel Xeon).", "rev-vdW-DF2 relaxations and vibrations in plane waves, in the DFT code (10 atoms): 1,024 s on 8 vCPUs (Intel Xeon).", "single points in four functionals in plane waves, in the DFT code, 6 runs (2 to 10 atoms): 57 to 129 s each on 8 vCPUs (AMD EPYC, Intel Xeon).", "PBE0-D3(BJ) relaxations and vibrations, in the DFT code, 5 runs (2 to 10 atoms): 8 to 387 s each on 4 vCPUs (AMD EPYC, Intel Xeon).", "single points in four functionals, with PBE0's charges and bond orders, in the DFT code, 6 runs (2 to 10 atoms): 7 to 135 s each on 4 vCPUs (AMD EPYC, Intel Xeon).", "survey of the ways to fall apart, with the learned potential OrbMol-v2 (10 atoms): 27 s on 4 vCPUs (AMD EPYC).", "CCSD(T) in a triple-zeta basis, and MP2 in a quadruple-zeta one, in the DFT code, 3 runs (6 to 10 atoms): 28 to 54 s each on 8 vCPUs (AMD EPYC, Intel Xeon).", "CCSD(T) in a triple-zeta basis, and MP2 in a quadruple-zeta one, in the DFT code, 2 runs (2 to 4 atoms): 4 s each on 4 vCPUs (AMD EPYC)."]}